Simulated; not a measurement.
{"formula": "LiCl", "space_group": "Fm-3m", "property": "relaxed structure and ground state", "method": {"name": "B3LYP", "program": "dft", "in_general": "The crystal is relaxed with density functional theory in a plane-wave PAW code, using B3LYP, a hybrid functional that was fitted to molecules, with a fifth of exact exchange, with spin. DFT starts from a learned potential's guess (PET-MAD or PET-OMat) where that lies near the starting structure, and from the starting structure too where the guess goes far. A few collinear magnetic orders are tried wherever a moment survives, and the relaxation keeps the starting symmetry unless such an order lowers it. All this is at 0 K, for perfectly ordered crystals, without zero-point energy, spin–orbit coupling, a Hubbard U or long-range dispersion forces. Here r²SCAN relaxes each crystal first and searches its magnetic orders. B3LYP then relaxes it again on a coarser k-mesh, and its energy is corrected to the usual mesh by the change that r²SCAN shows between the two. In HSE06, where we tested it, that leaves an error of about 2 meV per atom in an insulator, and up to 20 in a metal. Where both functionals give a crystal no moments and a gap of over 0.15 eV, and r²SCAN shows that the coarser mesh displaces its structure, that is corrected in the same way."}, "structure": {"cell": {"a": 5.177}, "sites": [["Li", "4a", 0, 0, 0], ["Cl", "4b", 0.5, 0.5, 0.5]], "relaxed_in": "B3LYP", "starting_structure": "a measured one from the Crystallography Open Database", "before_relaxation": {"space_group": "Fm-3m", "cell": {"a": 5.143}, "sites": [["Li", "4a", 0, 0, 0], ["Cl", "4b", 0.5, 0.5, 0.5]]}}, "values": {"volume_Å3_per_atom": 17.34, "density_g_per_cm3": 2.03, "formation_energy_eV_per_atom": -2.033, "band_gap_eV": 7.98, "least_direct_gap_eV": 7.98, "magnetic_order": "none"}, "measured": ["Measured at an unlisted temperature: a = 5.143 Å (Physikalische Zeitschrift 24, 209, 1923; COD 1010326). Cells that old were often given in kX units, and so may be 0.2% too short. The relaxed volume is 2.0% larger."], "notes_on_the_results": {"notes": ["Relaxed LiCl: space group Fm-3m, 2 atoms in the primitive cell, 17.34 Å³ per atom, 2.03 g/cm³", "Neighbours: Li has 6 Cl at 2.59 Å [LiCl₆ octahedron]. Cl has 6 Li at 2.59 Å. The shortest Li–Li distance is 3.66 Å.", "Formation energy: −2.033 eV per atom, from bcc Li (space group Im-3m) and Cl₂ molecules.", "Magnetism: no moments.", "r²SCAN had relaxed the crystal to 16.70 Å³ per atom.", "Band gap (B3LYP): 7.98 eV, direct, at Γ. The valence bands are as high at a point near k = (0.1, 0.1, 0), to within 0.01 eV. On this structure r²SCAN's gap is 7.06 eV, and direct. Here k is in the reciprocal axes of the conventional cell."]}, "run_times": {"this_calculation": ["r²SCAN single point, 4 runs (2 atoms): from 2 s (5×5×5 k-mesh) to 5 s (7×7×7 k-mesh, spin-polarised) on 4 vCPUs (Intel Xeon), summing to 14 s.", "r²SCAN relaxation (2 atoms, 7×7×7 k-mesh, 4 steps): 4 s on 4 vCPUs (Intel Xeon).", "B3LYP relaxation (2 atoms, 5×5×5 k-mesh, 4 steps): 40 s on 16 vCPUs (Intel Xeon).", "r²SCAN single point with band energies, 2 runs (2 atoms, 7×7×7 k-mesh): 2 s (bands at 9 k-points) and 4 s (bands at 68 k-points) on 4 vCPUs (Intel Xeon).", "B3LYP single point with band energies (2 atoms, 5×5×5 k-mesh, bands at 2 k-points): 9 s on 16 vCPUs (Intel Xeon).", "Together these used 15 vCPU-minutes."]}}